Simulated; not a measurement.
{"formula": "EuUBr6", "space_group": "C2/c", "property": "Mössbauer parameters", "of": {"nucleus": "151Eu"}, "method": {"name": "r²SCAN+rVV10", "program": "dft", "known_error": "In our tests its isomer shifts missed 26 measured ones by 1.3 mm/s on average, of a range of 14."}, "notes": ["The parameters are for atoms at rest. Velocities are for the γ ray of 21.54 keV. The coupling is eQVzz, for the ground level's tabulated quadrupole moment Q of +903 mb (Stone, IAEA, INDC(NDS)-0833, 2021).", "The isomer shift is against EuF₃, from the density at the nucleus by a straight line that is fitted to the measured shifts of 26 sites. It spreads the shifts of Eu(II) about half as widely again as they are measured. For Eu(III) it has held only in oxides and a fluoride. Beside Cl and Br, r²SCAN left that ion partly divalent, and its shift 4 mm/s too low. We haven't compared this nucleus's calculated couplings with measured ones.", "Spin–orbit coupling is left out, which can move the gradients at and beside Eu and U. In our tests it moved some heavy elements' by next to nothing, and Bi's in Bi₂Se₃ by over half.", "The gradients are those of the magnetic state, whose order, uneven filling of the orbitals or slight distortion can give a site a gradient or an asymmetry that the structure's symmetry forbids.", "In a metal, Eu that is really trivalent or of intermediate valence can come out too nearly divalent, with a shift that is several mm/s too low.", "A range runs over a site's atoms, which the magnetic state makes differ.", "The remaining notes are on the crystal's structure and ground state.", "r²SCAN can make the volume of a compound of divalent Eu 5% too small.", "A partly filled 5f shell has several states in r²SCAN, and a calculation can end in one that is up to 0.1 eV per atom above the lowest, with another gap and another ranking of the magnetic orders.", "The ground state's moments on uranium are the spins alone, without the orbital moments that spin–orbit coupling brings. The real moments on uranium, and their order, may be quite different, or they may vanish.", "r²SCAN+rVV10 can give a metal moments that are too large, or that the real one lacks, and can choose the wrong order."], "caution": "The crystal's structure or ground state is in some doubt; see the notes after the results.", "values": {"sites": {"Eu": {"isomer_shift_mm_per_s": -9.5, "quadrupole_coupling_mm_per_s": {"from": 4.11, "to": 5.86}, "Vzz_1e21_V_per_m2": {"from": 3.27, "to": 4.66}, "asymmetry": {"from": 0.18, "to": 0.21}}}}, "structure": {"cell": {"a": 7.411, "b": 12.719, "c": 12.805, "beta": 101.21}, "sites": [["Eu", "4e", 0, 0.0828, 0.25], ["U", "4e", 0, 0.4167, 0.25], ["Br", "8f", 0.1054, 0.2576, 0.1212], ["Br", "8f", 0.1206, 0.4252, 0.626], ["Br", "8f", 0.1424, 0.0805, 0.6229]], "relaxed_in": "r²SCAN+rVV10", "starting_structure": "a guess, made by putting other elements into another crystal's structure, and relaxing or resizing it with learned potentials"}, "ground_state": {"method": "r²SCAN+rVV10", "program": "dft", "energy_above_hull_meV_per_atom": 11, "magnetic_order": "ferrimagnetic", "kind_of_order_is_decided_in_this_method": false}, "notes_on_the_results": {"notes": ["No hyperfine field is given, since in our tests at Eu and Gd its contact part was 3 to 8 times the whole measured field.", "The remaining notes are on the crystal's structure and ground state.", "The magnetic order is undecided, since the runs disagree on how the lowest states rank.", "In its magnetic order, a distortion strains the crystal by up to 0.2% and shifts atoms by up to 0.04 Å, which is averaged out in the structure that is given.", "r²SCAN puts europium's filled 4f states too high, which often closes a gap, and then makes its magnetic order unreliable. In that functional the crystal's electrons nearly fill whole bands, so the real one may well be a semiconductor. r²SCAN puts the filled 5f levels of uranium too high and the empty ones too low, which can close a gap, and then makes its magnetic order unreliable. Such salts are usually insulators, so the real crystal may well have a gap.", "Spin–orbit coupling takes the ground state's density of states at the Fermi level from 0.91 to 1.17 per eV per atom. So large a change may come from a sharp peak, and is then unreliable."]}, "run_times": {"this_property": ["r²SCAN+rVV10 single point with electric field gradients, with its SCF unconverged, 2 runs (32 atoms, spin-polarised): 28 min (60 k-points) and 43 min (98 k-points) on 16 vCPUs (Intel Xeon).", "r²SCAN+rVV10 single point with electric field gradients, 2 runs (32 atoms, spin-polarised): 35 min (60 k-points) and 60 min (98 k-points) on 32 vCPUs (Intel Xeon).", "Together these used 70 vCPU-hours."]}}